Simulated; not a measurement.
{"formula": "NbMnGa", "space_group": "Imma", "property": "Bader charges", "method": {"name": "r²SCAN, with Bader's analysis of the density", "program": "our DFT code", "known_error": "In our tests on over 100 crystals, our DFT code's and VASP's mean charges of an element differed by 0.01 e in the median, and by about 0.3 e at most, in perchlorates, where our DFT code's match a calculation with all the electrons."}, "notes": ["A Bader charge is not an oxidation state: in a salt it's usually smaller, and in an alloy it also counts how the atoms share the space.", "Our own script averages the atoms' charges, and gives any maximum of the density on a bond between two like atoms of a non-metal or metalloid to those atoms.", "Electrons between the atoms, as in an electride, count as an atom's unless the density has a maximum there.", "The remaining notes are on the crystal's structure and ground state.", "r²SCAN can give a metal moments that are too large, or that the real one lacks, and can choose the wrong order.", "r²SCAN's large moments on Mn made several metals' volumes over 5% too large in our tests."], "structure": {"cell": {"a": 4.944, "b": 5.153, "c": 7.136}, "sites": [["Nb", "4e", 0, 0.25, 0.631], ["Mn", "4c", 0.25, 0.25, 0.25], ["Ga", "4a", 0, 0, 0]], "relaxed_in": "r²SCAN", "starting_structure": "a calculated one from the Alexandria database"}, "values": {"mean_charges_e": {"Nb": 0.63, "Mn": -0.07, "Ga": -0.57}, "mean_basin_volumes_Å3": {"Nb": 16.7, "Mn": 13.4, "Ga": 15.3}}, "ground_state": {"method": "r²SCAN", "program": "our DFT code", "energy_above_hull_meV_per_atom": 15, "magnetic_order": "antiferromagnetic"}, "run_times": {"this_property": ["Our DFT code, r²SCAN single point with Bader charges (12 atoms, 480 k-points, spin-polarised): 28 s on 16 vCPUs (AMD EPYC)."]}}